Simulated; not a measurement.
{"formula": "La3NiSn3Ge2", "space_group": "P-62m", "property": "orbital make-up of the electronic states", "method": {"name": "r²SCAN, with Löwdin's projections of the states", "program": "our DFT code", "known_error": "In our tests on 61 crystals, our DFT code and VASP agreed within 0.05 eV on a centre and 1 point on a share nine times in ten, but another choice of orbitals often changes a share by 10 to 60% of itself, and typically moves a centre by 0.1 eV, or by 0.3 for an early metal's d and 0.7 for a metal's p."}, "notes": ["Our DFT code projects the states on free atoms' orbitals, made orthogonal by Löwdin's method, and our own script averages over energy, so counts and shares are approximate.", "A shell's centre is the mean energy of the middle 80% of its filled states, over all its element's atoms, and its marks are the means around their 10% and 90% points. Its count includes its share of the bonds, so a formally empty shell has one too.", "Energies are from the Fermi level, and states are counted down to −12 eV, or −17 for La 5d, Sn 5s, Sn 5p, Ge 4s and Ge 4p. A shell may have gaps between its marks, so its centre is a mean and needn't be a level. Weight in a distant band can pull a mark far out, and the centre too.", "Densities of states are of both spins, and are converged to about 5%, except beside narrow peaks and in dips. Those at the Fermi level are averaged over about 0.1 eV, so beside a steep edge they take in its tail.", "The rest of the states lies in shells that aren't named, such as most elements' outer s, or in no orbital, as between the atoms. Most metals' empty p shells aren't projected on, so their neighbours' counts and shares take in part of that weight.", "The d shell of La is wide enough to take in part of the neighbours' states, so its weight in the filled states and at the Fermi level can be too high.", "The f shell of La is empty in the free atom, so its count is mixed in from other states, and its weight in the filled states and at the Fermi level depends much on the projection.", "These states are calculated without spin–orbit coupling, which would split Sn 5p."], "structure": {"cell": {"a": 7.681, "c": 4.373}, "sites": [["La", "3f", 0.395, 0, 0], ["Ni", "1a", 0, 0, 0], ["Sn", "3g", 0.7663, 0, 0.5], ["Ge", "2d", "1/3", "2/3", 0.5]], "relaxed_in": "r²SCAN", "starting_structure": "a calculated one from the Alexandria database"}, "values": {"filled_shells": {"La 5d": {"electrons_per_atom": 2.2, "centre_eV": -2.51, "lower_mark_eV": -7.7, "upper_mark_eV": -0.4}, "La 4f": {"electrons_per_atom": 0.2, "centre_eV": -1.66, "lower_mark_eV": -4.8, "upper_mark_eV": -0.2}, "Ni 3d": {"electrons_per_atom": 8.9, "centre_eV": -1.78, "lower_mark_eV": -2.7, "upper_mark_eV": -0.8}, "Sn 5s": {"electrons_per_atom": 1.4, "centre_eV": -7.45, "lower_mark_eV": -9.8, "upper_mark_eV": -2.8}, "Sn 5p": {"electrons_per_atom": 2.6, "centre_eV": -3.04, "lower_mark_eV": -7.0, "upper_mark_eV": -0.9}, "Ge 4s": {"electrons_per_atom": 1.4, "centre_eV": -8.3, "lower_mark_eV": -9.6, "upper_mark_eV": -4.1}, "Ge 4p": {"electrons_per_atom": 2.7, "centre_eV": -2.37, "lower_mark_eV": -5.3, "upper_mark_eV": -0.9}}, "states_at_the_fermi_level_per_eV_per_atom": 0.54, "mean_states_per_eV_per_atom_in_ranges_from_the_fermi_level": {"−1.5 to 0 eV": 0.6, "−0.3 to 0 eV": 0.62, "0 to 0.3 eV": 0.64, "0 to 1.5 eV": 0.71}, "shares_at_the_fermi_level_percent": {"La 5d": 36, "Sn 5p": 19, "Ge 4p": 14, "Ni 3d": 12, "Sn 5s": 6, "La 4f": 5, "Ge 4s": 2, "the rest": 4}, "states_at_the_fermi_level_per_eV_per_atom_of_its_element": {"La 5d": 0.59, "La 4f": 0.089, "Ni 3d": 0.6, "Sn 5s": 0.091, "Sn 5p": 0.32, "Ge 4s": 0.06, "Ge 4p": 0.35}}, "ground_state": {"method": "r²SCAN", "program": "our DFT code", "energy_above_hull_meV_per_atom": 122, "magnetic_order": "none"}, "notes_on_the_results": {"notes": ["Within 1.5 eV of the Fermi level the density of states, per eV and atom and averaged over about 0.1 eV, is highest (1.20) at −1.40 eV. It stays above half of that from −2.88 to −1.23 eV, which reaches beyond those 1.5 eV. Within 1.5 eV of the Fermi level it is lowest (0.27) at −1.10 eV."]}, "run_times": {"this_property": ["Our DFT code, r²SCAN single point with density of states (9 atoms, 288 k-points, 1,500-point k-mesh for the density of states): 18 s on 16 vCPUs (AMD EPYC)."]}}